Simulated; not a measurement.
{"formula": "Rb2HgSnTe4", "space_group": "I-42m", "property": "Seebeck coefficient against doping and temperature", "of": {"carriers": "electrons"}, "method": {"name": "Boltzmann equation at a constant relaxation time, on HSE06's bands with spin–orbit coupling, as our own script fitted them to its levels and r²SCAN's", "program": "The DFT code and BoltzTraP2 26.3.1", "known_error": "In our tests on 16 doped crystals with gaps under 1 eV in r²SCAN, it missed 66 measured coefficients by 20 μV/K in the median, and nine in ten by under 70."}, "notes": ["BoltzTraP2 interpolated the bands from 106 k-points that symmetry leaves distinct, and misses further points near the edges by about 2 meV.", "Each mass is that of one parabolic band with as many electrons and the same conductivity or Seebeck coefficient. Those are of the electrons alone, and count the undoped crystal's own among them.", "The values without an axis are for grains of all orientations side by side.", "While one sign of carrier conducts, the coefficient depends on how the relaxation time changes with energy, and not on its length. The second set of values has scattering in proportion to the density of states, which in doped crystals missed measurements by more, nearly always falling short, and sometimes had the wrong sign.", "Doping only moves the Fermi level in the static crystal's bands, which is crude at 10²¹ per cm³. Phonon drag and polarons are left out, and whether the crystal can be so doped or so heated isn't calculated.", "The remaining notes are on the crystal's structure and ground state.", "Without spin–orbit coupling, a narrow gap in r²SCAN+rVV10 of a compound of Sb, Te, Hg or Tl can be too wide as well as too narrow.", "With spin–orbit coupling a gap in r²SCAN+rVV10 is usually too narrow, so it needn't be nearer the real one than the gap without."], "caution": "Some of these results are doubtful; see the notes after them.", "structure": {"cell": {"a": 8.789, "c": 7.418}, "sites": [["Rb", "4c", 0, 0.5, 0], ["Hg", "2a", 0, 0, 0], ["Sn", "2b", 0, 0, 0.5], ["Te", "8i", 0.1726, 0.1726, 0.2615]], "relaxed_in": "r²SCAN+rVV10", "starting_structure": "a measured one from the Crystallography Open Database"}, "values": {"net_doping_per_cm3": [1e+18, 1e+19, 1e+20, 1e+21], "seebeck_coefficient_microvolt_per_K": {"300 K": [-336, -153, -42, null], "600 K": [-427, -235, -89, null], "900 K": [-485, -298, -142, null]}, "seebeck_coefficient_with_scattering_by_density_of_states_microvolt_per_K": {"300 K": [-287, -112, -16, null], "600 K": [-372, -182, -34, null], "900 K": [-421, -229, -59, null]}, "seebeck_coefficient_by_axis_microvolt_per_K": {"a": {"300 K": [-336, -153, -43, null], "600 K": [-427, -235, -87, null], "900 K": [-483, -296, -136, null]}, "c": {"300 K": [-336, -153, -42, null], "600 K": [-428, -236, -92, null], "900 K": [-489, -304, -153, null]}}, "conductivity_over_relaxation_time_1e18_per_ohm_m_s": {"300 K": [0.092, 0.9, 7.5, null], "600 K": [0.086, 0.84, 7.2, null], "900 K": [0.079, 0.76, 6.5, null]}, "conductivity_over_relaxation_time_by_axis_1e18_per_ohm_m_s": {"a": {"300 K": [0.089, 0.88, 7.3, null], "600 K": [0.083, 0.82, 6.9, null], "900 K": [0.076, 0.74, 6.2, null]}, "c": {"300 K": [0.098, 0.96, 7.9, null], "600 K": [0.091, 0.89, 7.6, null], "900 K": [0.084, 0.81, 7.1, null]}}, "undoped_seebeck_coefficient_microvolt_per_K": {"600 K": -481, "900 K": -330}, "undoped_seebeck_coefficient_with_scattering_by_density_of_states_microvolt_per_K": {"600 K": -836, "900 K": -568}, "undoped_seebeck_coefficient_by_axis_microvolt_per_K": {"a": {"600 K": -511, "900 K": -359}, "c": {"600 K": -429, "900 K": -280}}, "undoped_conductivity_over_relaxation_time_1e18_per_ohm_m_s": {"600 K": 0.00024, "900 K": 0.012}, "undoped_conductivity_over_relaxation_time_by_axis_1e18_per_ohm_m_s": {"a": {"600 K": 0.00023, "900 K": 0.011}, "c": {"600 K": 0.00027, "900 K": 0.013}}, "undoped_carriers_of_each_sign_per_cm3": {"600 K": 2200000000000000.0, "900 K": 1.2e+17}, "fermi_level_above_the_conduction_band_bottom_eV": {"300 K": [-0.04, 0.04, 0.24, null], "600 K": [-0.13, 0.0, 0.22, null], "900 K": [-0.25, -0.06, 0.19, null]}, "conductivity_mass_in_electron_masses": {"300 K": [0.31, 0.31, 0.38, null], "600 K": [0.33, 0.33, 0.39, null], "900 K": [0.36, 0.37, 0.43, null]}, "seebeck_mass_in_electron_masses": {"300 K": [0.29, 0.29, 0.31, null], "600 K": [0.3, 0.3, 0.34, null], "900 K": [0.33, 0.34, 0.41, null]}, "highest_power_factor_over_relaxation_time_1e10_W_per_m_K2_s": {"300 K": 6.0, "600 K": 18, "900 K": 26}, "doping_at_that_power_factor_per_cm3": {"300 K": 5e+20, "600 K": 7e+20, "900 K": 7e+20}, "seebeck_coefficient_at_that_power_factor_microvolt_per_K": {"300 K": -47, "600 K": -77, "900 K": -94}, "with_a_coefficient_of_at_least_100_microvolt_per_K": {"highest_power_factor_over_relaxation_time_1e10_W_per_m_K2_s": {"300 K": 2.1, "600 K": 5.9, "900 K": 25}, "doping_at_that_power_factor_per_cm3": {"300 K": 1e+19, "600 K": 4e+19, "900 K": 6e+20}, "seebeck_coefficient_at_that_power_factor_microvolt_per_K": {"300 K": -133, "600 K": -131, "900 K": -100}}, "gap_of_these_bands_eV": 1.0}, "ground_state": {"method": "r²SCAN+rVV10", "program": "dft", "energy_above_hull_meV_per_atom": 0, "magnetic_order": "none"}, "notes_on_the_results": {"notes": ["The bands are r²SCAN's, corrected by a fit to HSE06's own levels at 36 k-points. Near the edges the fit misses a point that is left out of it by about 4 meV, on average.", "The bands have a gap of 1.00 eV, against a gap of 0.61 eV in r²SCAN with spin–orbit coupling.", "Within 0.3 eV of their bottom, the conduction bands have minima at the zone-boundary point k = (1, 0, 0) (one valley). Here k is in the reciprocal axes of the conventional cell. Valleys with a barrier of under 15 meV between them count as one.", "The undoped values hang on the gap, and the coefficient above all on the assumption that electrons and holes have the same relaxation time. At 600 K they hold only for a perfect crystal, since a real one's defects can outnumber so few carriers. At 600 K the coefficient can be tens of μV/K off, since the sums count no state over 18 kT from the Fermi level. At 300 K the gap is too wide for the sums to give them.", "A null Seebeck coefficient at one doping is where the Fermi level would lie over 0.5 eV beyond the gap, which wasn't calculated.", "The highest power factor is sought among the dopings of 10¹⁷ to 10²¹ per cm³ that give the coefficient the carriers' own sign, and leave the Fermi level within 0.5 eV of the gap. At 300 and 600 K it is still rising at one of those limits. At 300, 600 and 900 K its coefficient is under 100 μV/K in size, so the carriers' own conduction of heat would leave a poor thermoelectric."]}, "run_times": {"this_property": ["r²SCAN single point, 2 runs (8 atoms): 11 s (32 k-points) and 14 s (5×5×5 k-mesh) on 4 vCPUs (AMD EPYC).", "r²SCAN single point with band energies, 3 runs (8 atoms, 32 k-points): from 11 s (bands at 9 k-points) to 20 s (bands at 38 k-points) on 4 vCPUs (AMD EPYC), summing to 43 s.", "r²SCAN+SOC single point with band energies, 3 runs (8 atoms, 32 k-points): from 12 s (bands at 18 k-points) to 26 s (bands at 94 k-points) on 16 vCPUs (AMD EPYC), summing to 54 s.", "r²SCAN+SOC single point with band energies (8 atoms, 32 k-points, bands at 6 k-points): 25 s on 4 vCPUs (Intel Xeon).", "Gaussian-process model of a hybrid's correction to the bands, 3 runs: 2 to 3 s each on 4 vCPUs (AMD EPYC), summing to 7 s.", "HSE06+SOC single point with band energies, 3 runs (8 atoms, 3×3×3 k-mesh, light settings): from 74 s (bands at 9 k-points) to 2.3 min (bands at 12 k-points) on 16 vCPUs (AMD EPYC), summing to 4.9 min.", "BoltzTraP2, band interpolation and Boltzmann transport (8 atoms, 12 bands, 106 irreducible k-points): 7 s on 4 vCPUs (AMD EPYC).", "BoltzTraP2, band interpolation and search for valleys (8 atoms, 12 bands, 106 irreducible k-points): 4 s on 4 vCPUs (AMD EPYC).", "Together these used 1.7 vCPU-hours."]}}